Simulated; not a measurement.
{"formula": "BaGdCuTe3", "space_group": "Cmcm", "property": "Bader charges", "method": {"name": "r²SCAN+rVV10, with Bader's analysis of the density", "program": "our DFT code", "known_error": "In our tests on over 100 crystals, our DFT code's and VASP's mean charges of an element differed by 0.01 e in the median, and by about 0.3 e at most, in perchlorates, where our DFT code's match a calculation with all the electrons."}, "notes": ["Sites are numbered by element in the order of the structure's list, and are given only where an element's atoms differ by 0.05 e or more.", "A Bader charge is not an oxidation state: in a salt it's usually smaller, and in an alloy it also counts how the atoms share the space.", "Our own script averages the atoms' charges, and gives any maximum of the density on a bond between two like atoms of a non-metal or metalloid to those atoms.", "The values leave out spin–orbit coupling.", "The remaining notes are on the crystal's structure and ground state.", "Without spin–orbit coupling, a narrow gap in r²SCAN+rVV10 of a compound of Sb, Te, Hg or Tl can be too wide as well as too narrow.", "With spin–orbit coupling a gap in r²SCAN+rVV10 is usually too narrow, so it needn't be nearer the real one than the gap without.", "r²SCAN+rVV10 can choose the wrong magnetic order, or give one to a crystal that really has none."], "caution": "The crystal's structure or ground state is in some doubt; see the notes after the results.", "structure": {"cell": {"a": 4.427, "b": 14.799, "c": 11.428}, "sites": [["Ba", "4c", 0, 0.2513, 0.25], ["Gd", "4a", 0, 0, 0], ["Cu", "4c", 0, 0.5331, 0.25], ["Te", "4c", 0, 0.9306, 0.25], ["Te", "8f", 0, 0.3618, 0.5633]], "relaxed_in": "r²SCAN+rVV10", "starting_structure": "a calculated one from the Materials Project"}, "values": {"mean_charges_e": {"Ba": 1.41, "Gd": 1.74, "Cu": 0.16, "Te": -1.1}, "charges_of_unlike_sites_e": {"Te1": -1.07, "Te2": -1.12}, "mean_basin_volumes_Å3": {"Ba": 28.1, "Gd": 18.3, "Cu": 16.4, "Te": 41.4}}, "ground_state": {"method": "r²SCAN+rVV10", "program": "our DFT code", "energy_above_hull_meV_per_atom": 0, "magnetic_order": "antiferromagnetic", "kind_of_order_is_decided_in_this_method": false}, "notes_on_the_results": {"notes": ["The remaining notes are on the crystal's structure and ground state.", "The magnetic order is undecided, since the lowest states are too close to rank with confidence.", "The gap depends on the order: in r²SCAN+rVV10 and on the same k-points, another state, with a net moment of 7.0 μB per formula unit, has a gap that is 0.20 eV narrower."]}, "run_times": {"this_property": ["Our DFT code, r²SCAN+rVV10 single point with Bader charges (12 atoms, 120 k-points, spin-polarised): 90 s on 16 vCPUs (AMD EPYC)."]}}